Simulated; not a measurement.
{"formula": "YbPdAl", "space_group": "Pnma", "property": "orbital make-up of the electronic states", "method": {"name": "r²SCAN, with Löwdin's projections of the states", "program": "our DFT code", "known_error": "In our tests on 61 crystals, our DFT code and VASP agreed within 0.05 eV on a centre and 1 point on a share nine times in ten, but another choice of orbitals often changes a share by 10 to 60% of itself, and typically moves a centre by 0.1 eV, or by 0.3 for an early metal's d and 0.7 for a metal's p."}, "notes": ["Our DFT code projects the states on free atoms' orbitals, made orthogonal by Löwdin's method, and our own script averages over energy, so counts and shares are approximate.", "A shell's centre is the mean energy of the middle 80% of its filled states, over all its element's atoms, and its marks are the means around their 10% and 90% points. Its count includes its share of the bonds, so a formally empty shell has one too.", "Energies are from the Fermi level, and states are counted down to −12 eV, or −17 for Yb 5d and Al 3p. A shell may have gaps between its marks, so its centre is a mean and needn't be a level. Weight in a distant band can pull a mark far out, and the centre too.", "Densities of states are of both spins, and are converged to about 5%, except beside narrow peaks and in dips. Those at the Fermi level are averaged over about 0.1 eV, so beside a steep edge they take in its tail.", "The rest of the states lies in shells that aren't named, such as most elements' outer s, or in no orbital, as between the atoms. Most metals' empty p shells aren't projected on, so their neighbours' counts and shares take in part of that weight.", "The d shell of Yb is wide enough to take in part of the neighbours' states, so its weight in the filled states and at the Fermi level can be too high.", "These states are calculated without spin–orbit coupling, which would split Yb 4f.", "The remaining notes are on the crystal's structure and ground state.", "r²SCAN binds trivalent Yb too weakly, by about 0.6 eV for each Yb atom beyond its usual error, and divalent YbCl₂ by 0.4, in our tests against measurement. It also puts Yb's filled 4f levels too high, which narrows the gap of a compound of divalent Yb or closes it."], "caution": "The crystal's structure or ground state is in some doubt; see the notes after the results.", "structure": {"cell": {"a": 6.952, "b": 4.285, "c": 7.897}, "sites": [["Yb", "4c", 0.0315, 0.25, 0.1774], ["Pd", "4c", 0.2755, 0.25, 0.8764], ["Al", "4c", 0.1387, 0.25, 0.5602]], "relaxed_in": "r²SCAN", "starting_structure": "a calculated one from the Materials Project"}, "values": {"filled_shells": {"Yb 5d": {"electrons_per_atom": 1.8, "centre_eV": -2.96, "lower_mark_eV": -6.3, "upper_mark_eV": -0.4}, "Yb 4f": {"electrons_per_atom": 13.7, "centre_eV": -0.32, "lower_mark_eV": -0.4, "upper_mark_eV": -0.2}, "Pd 4d": {"electrons_per_atom": 9.3, "centre_eV": -3.68, "lower_mark_eV": -4.6, "upper_mark_eV": -2.6}, "Al 3p": {"electrons_per_atom": 2.0, "centre_eV": -2.73, "lower_mark_eV": -5.5, "upper_mark_eV": -0.4}}, "states_at_the_fermi_level_per_eV_per_atom": 0.91, "mean_states_per_eV_per_atom_in_ranges_from_the_fermi_level": {"−1.5 to 0 eV": 3.44, "−0.3 to 0 eV": null, "0 to 0.3 eV": 0.63, "0 to 1.5 eV": 0.51}, "shares_at_the_fermi_level_percent": {"Yb 4f": 50, "Al 3p": 20, "Yb 5d": 17, "Pd 4d": 6, "the rest": 6}, "states_at_the_fermi_level_per_eV_per_atom_of_its_element": {"Yb 5d": 0.46, "Yb 4f": 1.37, "Pd 4d": 0.18, "Al 3p": 0.55}}, "ground_state": {"method": "r²SCAN", "program": "our DFT code", "energy_above_hull_meV_per_atom": 0, "magnetic_order": "none"}, "notes_on_the_results": {"notes": ["No value is given for the mean density of states from −0.3 to 0 eV, since the k-mesh may be too coarse for it.", "Within 1.5 eV of the Fermi level the density of states, per eV and atom and averaged over about 0.1 eV, is highest (19.95) at −0.30 eV. It stays above half of that from −0.42 to −0.23 eV. Within 1.5 eV of the Fermi level it is lowest (0.32) at −1.35 eV.", "The remaining notes are on the crystal's structure and ground state.", "Learned potentials relaxed some other structures of this formula and put them higher, and DFT didn't calculate them, so one may still be lower."]}, "run_times": {"this_property": ["Our DFT code, r²SCAN single point with density of states (12 atoms, 200 k-points, 1,350-point k-mesh for the density of states): 56 s on 16 vCPUs (AMD EPYC)."]}}